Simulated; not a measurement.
{"formula": "CdCl2", "space_group": "R-3m", "property": "an insulator's quasiparticle gap, as photoemission measures it", "method": {"name": "G₀W₀, starting from the crystal as relaxed in r²SCAN+rVV10", "program": "dft", "settings": {"start": "r²SCAN"}, "as_run": ["G₀W₀ from r²SCAN, by the DFT code, on the structure that r²SCAN+rVV10 relaxed in the DFT code, with the screening's full dependence on frequency and without spin–orbit coupling or phonons."], "by_quantity": ["band gap, least direct gap: G₀W₀ from r²SCAN"], "in_general": "One step of many-body perturbation theory corrects a starting functional's band edges for screened exchange and correlation. Excitons, phonons and spin–orbit coupling, which usually lower absorption edges, are left out. Started from r²SCAN it averaged 0.1 eV above 24 simple solids' measured gaps, and started from HSE06 0.3, scattering by 0.2. From r²SCAN, shallow filled d levels left gaps too narrow, by 1.4 eV in CuCl and 0.5 in ZnO, probably partly because our basis is incomplete. The DFT code calculates the quasiparticle levels. Our own scripts extrapolate them in plane waves and k-points, interpolate the corrections onto the crystal's denser bands, and for heavy atoms may estimate spin–orbit coupling from its effect in r²SCAN."}, "notes": ["G₀W₀ from r²SCAN, by the DFT code, on the structure that r²SCAN+rVV10 relaxed in the DFT code, with the screening's full dependence on frequency and without spin–orbit coupling or phonons."], "structure": {"cell": {"a": 3.833, "c": 17.451}, "sites": [["Cd", "3a", 0, 0, 0], ["Cl", "6c", 0, 0, 0.2511]], "relaxed_in": "r²SCAN+rVV10", "starting_structure": "a measured one from the Crystallography Open Database"}, "values": {"band_gap_by_G₀W₀_from_r²SCAN_in_eV": 5.94, "least_direct_gap_by_G₀W₀_from_r²SCAN_in_eV": 6.13, "excess_of_the_least_direct_gap_over_the_band_gap_by_G₀W₀_from_r²SCAN_in_eV": 0.19}, "notes_on_the_results": {"notes": ["Band gap by G₀W₀: 5.94 eV, indirect, from the zone-boundary point k = (0, 0.5, 1) to Γ. The least direct gap is 6.13 eV, at Γ. Here k is in the reciprocal axes of the conventional cell.", "In r²SCAN without rVV10, G₀W₀'s two edge states lie 4.16 eV apart. With bare exact exchange in place of r²SCAN's exchange and correlation they would lie 12.2 eV apart, so screening takes back 6.2 eV. The quasiparticles' weights Z are 0.79 at the top and 0.84 at the bottom.", "Convergence: 108 k-points, with the screening and the empty bands cut off at 100 eV, give an unconverged 5.72 eV. Extrapolating the mesh, from 32 and 108 points, changes that by −0.01 eV. Extrapolating the basis, by runs with harder PAW files and cutoffs of up to 400 eV on a coarser mesh, and by a remainder that is fitted to higher cutoffs in small cells, changes it by +0.23 eV. The numerical error is about ±0.06 eV, mostly from the basis."], "on_the_method": {"caveats": ["The numerical error is about ±0.06 eV, mostly from the basis."], "uncertainty_of_the_calculation": {"band gap": "0.06 eV"}}}, "run_times": {"this_calculation": ["G₀W₀@r²SCAN quasiparticle energies with their ground state, 6 runs (3 atoms): from 10 s (2×2×2 k-mesh, 185 bands, 100 eV screening cutoff) to 3.8 min (2×2×2 k-mesh, 1,361 bands, 400 eV screening cutoff) on 4 vCPUs (AMD EPYC), summing to 9.4 min.", "r²SCAN+rVV10 single point with band energies (3 atoms, 196 k-points, bands at 14 k-points): 3 s on 4 vCPUs (AMD EPYC).", "r²SCAN single point, 2 runs (3 atoms): 2 s (196 k-points) and 2 s (500 k-points) on 4 vCPUs (AMD EPYC).", "r²SCAN single point with band energies, 2 runs (3 atoms, 196 k-points): 2 s (bands at 98 k-points) and 2 s (bands at 9 k-points) on 4 vCPUs (AMD EPYC).", "r²SCAN+SOC single point with band energies (3 atoms, 196 k-points, with a search for the band edges over many further k-points): 26 s on 4 vCPUs (AMD EPYC).", "Together these used 40 vCPU-minutes."]}}